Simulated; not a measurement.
{"what": "The least recoil energy that knocks Cl off a surface, as in sputtering and in the ion step of plasma atomic layer etching", "surface": "bare α-quartz SiO₂(0001), closed by siloxane bridges, then modified (added HCl: 1 in the cell, or 0.7 per nm²)", "kick": "It's given to the Cl atom, along the outward normal.", "series": "Other records change the material, its ending, the modifier, its coverage, the kicked atoms or the angle.", "method": "Born–Oppenheimer molecular dynamics in plane-wave PAW DFT, with r²SCAN in VASP, a cutoff of 400 eV and no dipole correction. It has Γ alone, Gaussian smearing of 0.08 eV, whose free energy it follows, and the PAW files Cl, H, O and Si.", "search": "The kicked atoms are given one common velocity, and the rest start still, at 0 K. Velocity Verlet moves them on VASP's forces, with no thermostat and a time step that keeps each move under about 0.1 Å. As bonds stretch, the electrons are solved again from spin-polarised starts, and a lower state is taken. A trial near the threshold then goes back to about where that state became the lower. The energy that it still gains is added to the outward motion of the kicked atoms and their ligands. A trial ends once the leading atom has turned back, or has come clear, with whatever it carries, by 2.5 Å more than the covalent radii's sum and at least 4 Å, or by 0.8 Å less once it's over the whole slab and pulled by under 0.2 eV/Å. One that does neither in 1.6 ps or 700 steps, or that nears the slab's next image, counts as not leaving. One that is clear counts as leaving if it has energy to spare. That is its kinetic energy along the normal, less the binding that remains and the numerical drift of the total energy, of which a hot molecule, or one with atoms that weren't kicked, is charged only its rise's share. The binding comes from the slab and the fragment calculated apart, each neutral and as it stands. Kicks are tried until one that takes it off and one that doesn't lie within 6%. That assumes that a stronger kick never does less, which can fail where the atom runs into others or can take them with it. Where that seemed likely, a weaker kick was tried too.", "limits": "This is one site and one direction, and counts only the first flight. What leaves is taken to be neutral, and the electrons stay in their lowest state that was found. Their total spin is free to change, which a real flight may be too quick for, and would then cost more. There are no vibrations, which would spread the threshold, and no spin–orbit coupling, which would lower it for a heavy open-shell atom. It isn't the ion energy at which sputtering begins, since an ion passes on only part of its energy, and that has to be turned outwards.", "check_against_measurements": "Three thresholds in r²SCAN were checked against electron-beam damage. A threshold's largest part is the energy to free an atom, which was checked by 24 elements' cohesive energies, without zero-point or spin–orbit terms. In r²SCAN those are a mean of 0.36 eV (6%) off, and the differences between elements 0.51 eV (25%), of which 94% have the right sign. The three thresholds meet the marks that were set beforehand, and those differences miss theirs, of 20%. Neither check has a surface of this sort, so it's unchecked.", "slab": "ClH₁₅O₇₇Si₃₅, over 144 Å². The slab was cut from the bulk crystal, with five planes of Si. Its lowest layers are held at the bulk's places, and their cut bonds are capped with OH. Its top was annealed with the learned potential PET-MAD-S 1.6, and r²SCAN+rVV10 then chose among several forms. Of the surface before its modification: Its highest filled level lies at its back. The modified layer is the lowest, in r²SCAN+rVV10 in our DFT code, of those that learned potentials proposed after 4,151 trial structures. A plasma leaves a layer that is less ordered, and often thicker. Its lattice is r²SCAN+rVV10's, from our DFT code. Its free atoms were relaxed in r²SCAN in VASP, to a largest force of 0.04 eV/Å.", "threshold_in_r²SCAN": {"eV": 5.99, "between_eV": [5.868, 6.191], "found": "where the spare energy vanishes, by interpolation", "the_Cl_leaves_just_above_it_as": "Cl", "ratio_to_the_frozen_removal_energy": 1.19}, "the_kicked_atoms": {"about": "In r²SCAN, before the kick. Bonds are judged by distance, up to 1.25 times the covalent radii's sum, but none is counted between a compound's cations, and only one for an H on a non-metal. Bader's charges scatter by about 0.1 e between like atoms.", "kicked_mass_Da": 35.5, "depth_of_the_Cl_under_the_highest_atom_Å": 0.0, "bonds_to_the_rest_Å": {"Cl–Si": [2.01]}, "Bader_charges_e": {"the_kicked_Cl": -0.74, "mean_of_the_atoms_that_hold_it": {"Si": 3.17}}, "the_slab's_gap_on_these_k_points_eV": 6.37}, "frozen_removal_energy": {"about": "The energy to take the kicked atoms far away with every atom frozen, theirs and the slab's, as single points on the r²SCAN structure. The slab and the free atoms are each neutral, and each the lowest that a few starting spins led to. The other methods start from r²SCAN's electronic states, and only rVV10 has long-range dispersion. Nothing relaxes, so it's more than a desorption energy.", "eV": {"r²SCAN": 5.01, "r²SCAN+rVV10": 5.09, "PBEsol": 5.26, "RPBE": 4.74, "HSE06": 5.01}, "the_methods": "agree that it costs energy", "spread_eV": 0.53, "spread_%_of_r²SCAN's": 10.5, "moments_in_r²SCAN_μB": {"free Cl": 1, "the slab that is left": 1.0}}, "trials_in_r²SCAN": [{"kick_eV": 5.868, "outcome": "Cl comes clear, but would fall back", "after_fs": 168, "steps_calculated": 116, "highest_rise_Å": 3.0, "kinetic_energy_along_the_normal_eV": 0.02, "binding_that_remains_eV": 0.17, "spare_eV": -0.15, "gained_by_changes_of_spin_state_eV": 0.04, "drift_of_the_total_energy_%_of_the_kick": 0.1}, {"kick_eV": 6.191, "outcome": "Cl leaves", "after_fs": 108, "steps_calculated": 78, "highest_rise_Å": 3.06, "kinetic_energy_along_the_normal_eV": 0.46, "binding_that_remains_eV": 0.15, "spare_eV": 0.27, "gained_by_changes_of_spin_state_eV": 0.02, "drift_of_the_total_energy_%_of_the_kick": 0.7}, {"kick_eV": 7.317, "outcome": "Cl leaves", "after_fs": 73, "steps_calculated": 53, "highest_rise_Å": 3.03, "kinetic_energy_along_the_normal_eV": 1.84, "binding_that_remains_eV": 0.22, "spare_eV": 1.57, "gained_by_changes_of_spin_state_eV": 0.02, "drift_of_the_total_energy_%_of_the_kick": 0.7}], "the_slowest_flight_that_left": {"about": "In r²SCAN, after the kick of 6.191 eV. The rise, the kinetic energy and the pull are along the normal, for the centre of mass of the kicked atoms with any ligands that hung on them, less any that have broken away. Their moment is that within the PAW spheres, which hold only part of it.", "columns": ["fs", "rise_Å", "kinetic_energy_eV", "the_cell's_potential_energy_eV", "pull_back_eV_per_Å", "moment_μB"], "rows": [[10.3, 0.57, 4.7, 1.44, 3.6, 0.0], [20.8, 1.05, 3.06, 2.92, 3.14, 0.0], [34.3, 1.53, 1.73, 4.07, 2.4, 0.0], [52.3, 2.01, 1.04, 4.69, 1.04, 0.48], [76.3, 2.52, 0.65, 5.17, 0.55, 0.53], [104.8, 3.01, 0.47, 5.48, 0.23, 0.62]], "hardest_pull_eV_per_Å": 3.6, "at_a_rise_of_Å": 0.57, "as_Cl_comes_clear": {"angle_from_the_normal_deg": 19, "kinetic_energy_of_its_sideways_motion_eV": 0.05, "kinetic_energy_of_the_slab_eV": 0.22, "largest_move_of_an_atom_of_the_slab_Å": 0.53}}, "least_energy_of_a_particle_that_could_give_the_kick": {"about": "By the kinematics of one elastic head-on collision, from the r²SCAN threshold. They hold only for one direct hit from behind the atom, as by an electron that has crossed a thin foil, and aren't thresholds for a plasma's ions.", "an_ion_eV": {"He": 16.4, "Ne": 6.47, "Ar": 6.01, "Kr": 7.16, "Xe": 8.94}, "an_electron_keV": 89.0}, "tests_of_the_method": {"The frozen removal energy in r²SCAN on a shifted 2×2 mesh": {"eV": 5.01, "difference_eV": 0.0, "difference_%": 0.0}}, "structure": {"about": "In Å, with atoms counted from 0.", "cell": [[12.878, 0.0, 0.0], [-6.439, 11.153, 0.0], [0.0, 0.0, 24.6]], "symbols": ["Si", "Si", "Si", "Si", "Si", "Si", "Si", "O", "O", "O", "O", "O", "O", "O", "O", "O", "O", "O", "O", "O", "O", "Si", "Si", "Si", "Si", "Si", "Si", "Si", "O", "O", "O", "O", "O", "O", "O", "O", "O", "O", "O", "O", "O", "O", "H", "H", "H", "H", "H", "H", "H", "H", "H", "H", "H", "H", "H", "H", "O", "O", "O", "O", "O", "O", "O", "O", "O", "O", "O", "O", "O", "O", "Si", "Si", "Si", "Si", "Si", "Si", "Si", "O", "O", "O", "O", "O", "O", "O", "O", "O", "O", "O", "O", "O", "O", "Si", "Si", "Si", "Si", "Si", "Si", "Si", "O", "O", "O", "O", "O", "O", "O", "O", "O", "O", "O", "O", "O", "O", "Si", "Si", "Si", "Si", "Si", "Si", "Si", "O", "O", "O", "O", "O", "O", "O", "H", "Cl"], "positions": [[-0.493, 2.562, 3.098], [-1.413, 7.342, 3.098], [4.106, 0.968, 3.098], [3.186, 5.748, 3.098], [2.267, 10.528, 3.098], [7.786, 4.155, 3.098], [6.866, 8.935, 3.098], [0.478, 3.7, 3.697], [-0.442, 8.48, 3.697], [5.077, 2.107, 3.697], [4.157, 6.887, 3.697], [9.677, 0.514, 3.697], [8.757, 5.293, 3.697], [-5.042, 10.073, 3.697], [-2.709, 11.097, 4.291], [2.81, 4.724, 4.291], [1.891, 9.504, 4.291], [7.41, 3.131, 4.291], [6.49, 7.911, 4.291], [-0.869, 1.538, 4.291], [-1.789, 6.317, 4.291], [-3.974, 10.299, 4.89], [1.545, 3.926, 4.89], [0.625, 8.706, 4.89], [6.144, 2.333, 4.89], [5.224, 7.113, 4.89], [10.744, 0.739, 4.89], [-3.054, 5.519, 4.89], [0.299, 1.628, 2.0], [-0.621, 6.408, 2.0], [4.898, 0.035, 2.0], [3.978, 4.815, 2.0], [3.058, 9.595, 2.0], [8.578, 3.222, 2.0], [7.658, 8.001, 2.0], [-1.658, 3.46, 2.441], [-2.578, 8.24, 2.441], [2.942, 1.867, 2.441], [2.022, 6.647, 2.441], [7.541, 0.274, 2.441], [6.621, 5.054, 2.441], [5.701, 9.833, 2.441], [0.004, 0.703, 2.009], [-0.916, 5.483, 2.009], [-1.836, 10.263, 2.009], [3.683, 3.89, 2.009], [2.764, 8.669, 2.009], [8.283, 2.296, 2.009], [7.363, 7.076, 2.009], [10.314, 3.192, 2.192], [-3.484, 7.972, 2.192], [2.035, 1.599, 2.192], [1.115, 6.379, 2.192], [6.634, 0.006, 2.192], [5.714, 4.786, 2.192], [4.794, 9.565, 2.192], [1.988, 2.517, 5.546], [0.995, 7.245, 5.455], [6.622, 0.901, 5.46], [5.598, 5.662, 5.477], [4.709, 10.443, 5.449], [10.2, 4.068, 5.475], [-3.599, 8.853, 5.474], [-4.624, 11.159, 6.101], [0.909, 4.76, 6.112], [0.082, 9.531, 6.152], [5.539, 3.163, 6.135], [4.607, 7.956, 6.124], [10.15, 1.569, 6.137], [-3.617, 6.373, 6.142], [1.826, 1.47, 6.755], [0.892, 6.251, 6.712], [-0.241, 11.026, 6.644], [5.519, 4.662, 6.731], [4.572, 9.456, 6.706], [10.099, 3.066, 6.728], [-3.649, 7.87, 6.741], [0.53, 1.621, 7.709], [-0.414, 6.343, 7.675], [-1.808, 10.993, 6.967], [4.205, 4.728, 7.688], [3.229, 9.627, 7.619], [8.769, 3.144, 7.658], [7.911, 7.962, 7.691], [3.079, 1.679, 7.811], [2.139, 6.59, 7.681], [7.022, 0.305, 7.961], [6.751, 5.052, 7.705], [5.796, 9.797, 7.706], [-1.56, 3.428, 7.727], [-2.418, 8.262, 7.72], [-1.454, 3.498, 9.343], [-2.313, 8.365, 9.33], [3.222, 1.861, 9.439], [2.266, 6.698, 9.293], [7.533, 0.278, 9.48], [6.873, 5.123, 9.323], [5.909, 9.885, 9.32], [-0.463, 4.683, 9.762], [-1.299, 9.501, 9.837], [4.221, 3.068, 9.755], [3.282, 7.884, 9.642], [8.656, 1.414, 9.67], [7.897, 6.281, 9.746], [-5.933, 11.04, 9.728], [1.744, 2.175, 9.993], [0.814, 6.96, 9.935], [6.345, 0.532, 10.543], [5.414, 5.392, 9.951], [4.44, 10.178, 9.918], [9.954, 3.688, 9.963], [-3.781, 8.614, 9.957], [0.465, 1.444, 9.335], [-0.477, 6.225, 9.304], [-1.455, 10.843, 10.725], [4.151, 4.617, 9.316], [3.164, 9.443, 9.246], [8.679, 2.967, 9.281], [7.834, 7.834, 9.317], [-0.877, 2.101, 9.893], [-1.801, 6.928, 9.856], [3.753, 0.517, 10.111], [2.809, 5.292, 9.863], [1.785, 10.015, 9.811], [7.365, 3.685, 9.847], [6.472, 8.478, 9.864], [-2.255, 11.79, 7.301], [-1.789, 10.434, 12.661]], "held_atoms": [0, 1, 2, 3, 4, 5, 6, 7, 8, 9, 10, 11, 12, 13, 14, 15, 16, 17, 18, 19, 20, 21, 22, 23, 24, 25, 26, 27, 28, 29, 30, 31, 32, 33, 34, 35, 36, 37, 38, 39, 40, 41, 42, 43, 44, 45, 46, 47, 48, 49, 50, 51, 52, 53, 54, 55], "kicked_atoms": [127], "direction_of_the_kick": [0, 0, 1], "moves_of_over_0.2_Å_by_the_end_of_the_trial_at_6.191_eV": {"O 56": [0.1, 0.08, 0.16], "O 69": [0.21, 0.08, 0.06], "O 84": [-0.03, -0.27, 0.27], "O 86": [-0.3, -0.06, 0.24], "O 90": [-0.03, 0.17, 0.27], "Si 92": [-0.1, 0.0, 0.29], "Si 93": [-0.02, -0.05, 0.24], "O 99": [-0.2, -0.02, 0.49], "O 107": [0.03, -0.12, 0.3], "O 111": [-0.14, -0.06, 0.19], "Si 114": [-0.02, 0.02, 0.46], "O 121": [0.04, 0.1, 0.44], "H 126": [-0.09, -0.31, 0.17], "Cl 127": [0.28, 0.36, 3.06]}}, "run_times": ["r²SCAN relaxation in VASP (128 atoms): 666 s on 32 vCPUs (AMD EPYC).", "single point in VASP (r²SCAN), 7 runs (127 to 128 atoms): 88 to 573 s each on 32 vCPUs (AMD EPYC).", "single points of a free atom or molecule in VASP, in several spin states (r²SCAN) (1 atoms): 31 s on 16 vCPUs (AMD EPYC).", "a leg of a r²SCAN trajectory in VASP, 5 runs (128 atoms): 811 to 4,566 s each on 32 vCPUs (AMD EPYC, Intel Xeon).", "single points in VASP (r²SCAN, r²SCAN+rVV10, PBEsol, RPBE), 2 runs (127 to 128 atoms): 143 to 219 s each on 32 vCPUs (AMD EPYC, Intel Xeon).", "single points of a free atom or molecule in VASP, in several spin states (r²SCAN, r²SCAN+rVV10, PBEsol, RPBE) (1 atoms): 41 s on 16 vCPUs (AMD EPYC).", "r²SCAN single point in VASP, with Bader's charges by critic2 (128 atoms): 150 s on 32 vCPUs (AMD EPYC).", "single points in VASP (r²SCAN, HSE06), 2 runs (127 to 128 atoms): 580 to 1,228 s each on 32 vCPUs (AMD EPYC).", "single points of a free atom or molecule in VASP, in several spin states (r²SCAN, HSE06) (1 atoms): 42 s on 16 vCPUs (Intel Xeon)."]}